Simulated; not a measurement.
{"formula": "AgCd2InS4", "space_group": "I-42m", "property": "surface energy and band edges", "of": {"face": "(1 1 0)", "terminations": ["Cd2S2, with AgInS2 at 2.07 Å beneath it as cut", "AgInS2, with Cd2S2 at 2.07 Å beneath it as cut"]}, "method": {"name": "r²SCAN+rVV10 on a slab, with HSE06 for the band edges that are marked so", "program": "dft", "known_error": "In our tests on ten faces, ionisation energies were on average 0.4 eV off in HSE06 and 0.8 in r²SCAN, and up to 1.1 and 1.7 too low (MgO), and seven faces' affinities 0.3 and 0.4 eV off on average, and up to 0.9 and 1.2; the surface energy is untested."}, "notes": ["The cut breaks 4.2 Cd–S (2.53 Å), 2.1 Ag–S (2.55 Å) and 2.1 In–S (2.47 Å) bonds per nm², for the two new faces together.", "The slab's two sides differ, so its energy and stress are their means, and any pair of numbers is in the order of the terminations.", "The slab is bare and stoichiometric. A learned potential (PET-OMat) chose its cut and starting positions, from which r²SCAN+rVV10 relaxed it, with its middle held. A reconstruction may have been missed.", "The remaining notes are on the crystal's structure and ground state.", "r²SCAN+rVV10 puts Cu's and Ag's filled d levels too high, so such a compound's gap is typically 0.6 to 1.1 eV too narrow, and can close."], "values": {"mean_surface_energy_J_per_m2": 0.58, "ionisation_energy_eV": [6.11, 6.0], "electron_affinity_eV": [5.02, 4.92], "ionisation_energy_hse06_eV": [6.53, 6.41], "electron_affinity_hse06_eV": [4.77, 4.65], "mean_tensile_surface_stress_averaged_over_directions_N_per_m": 0.3, "outer_atoms_move_out_from_slab_middle_A": [{"S": {"least": 0.02, "greatest": 0.39}, "Cd": -0.49}, {"Ag": -0.55, "In": -0.48, "S": 0.16}]}, "structure": {"cell": {"a": 5.864, "c": 11.463}, "sites": [["Ag", "2a", 0, 0, 0], ["Cd", "4d", 0, 0.5, 0.25], ["In", "2b", 0, 0, 0.5], ["S", "8i", 0.2444, 0.2444, 0.377]], "relaxed_in": "r²SCAN+rVV10", "starting_structure": "a calculated one from the Alexandria database", "slab": {"atoms": 40, "thickness_A": 20.7, "surface_cell": {"a": 7.07, "b": 7.07, "gamma": 108.2}}}, "ground_state": {"method": "r²SCAN+rVV10", "program": "dft", "energy_above_hull_meV_per_atom": 5, "magnetic_order": "none"}, "run_times": {"this_property": ["The learned potential PET-OMat, first guess at the structure, which DFT may not use (8 atoms): 11 s on 4 vCPUs (AMD EPYC).", "The learned potential PET-OMat, screening and relaxations of candidate slabs, 3 runs (at most 128 atoms): from 42 s (1 face) to 5.5 min (13 faces) on 16 vCPUs, summing to 6.9 min.", "r²SCAN+rVV10 single point, 6 runs (cell with vacuum): from 17 s (48 atoms, 3 k-points) to 67 s (64 atoms, 8 k-points) on 16 vCPUs (AMD EPYC), summing to 3.1 min.", "r²SCAN+rVV10 single point, 7 runs: from 12 s (8 atoms, 54 k-points) to 46 s (24 atoms, 16 k-points, cell with vacuum) on 4 vCPUs (AMD EPYC), summing to 3.1 min.", "r²SCAN+rVV10 relaxation in a fixed cell, 6 runs (cell with vacuum): from 18 s (24 atoms, 9 k-points, 4 steps) to 85 s (64 atoms, 6 k-points, 5 steps) on 16 vCPUs (AMD EPYC), summing to 3.8 min.", "r²SCAN+rVV10 single point with band energies, 3 runs (cell with vacuum): from 43 s (40 atoms, 9 k-points, bands at 13 k-points) to 3.6 min (64 atoms, 8 k-points, bands at 18 k-points) on 16 vCPUs (AMD EPYC), summing to 5.3 min.", "r²SCAN+rVV10 single point with band energies, 2 runs (8 atoms, bands at 1 k-point): 9 s (32 k-points) and 10 s (75 k-points) on 4 vCPUs (AMD EPYC).", "HSE06 single point (8 atoms, 75 k-points): 11 s on 16 vCPUs (AMD EPYC).", "HSE06 single point, 3 runs (cell with vacuum): from 2.4 min (24 atoms, 4 k-points) to 35 min (48 atoms, 3 k-points) on 16 vCPUs (AMD EPYC), summing to 42 min.", "Together these used 17 vCPU-hours.", "These runs were for 3 cuts of its faces together."]}}